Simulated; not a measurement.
{"formula": "Mo4InGaC2", "space_group": "P-6m2", "property": "Bader charges", "method": {"name": "r²SCAN, with Bader's analysis of the density", "program": "our DFT code", "known_error": "In our tests on over 100 crystals, our DFT code's and VASP's mean charges of an element differed by 0.01 e in the median, and by about 0.3 e at most, in perchlorates, where our DFT code's match a calculation with all the electrons."}, "notes": ["Sites are numbered by element in the order of the structure's list, and are given only where an element's atoms differ by 0.05 e or more.", "A Bader charge is not an oxidation state: in a salt it's usually smaller, and in an alloy it also counts how the atoms share the space.", "Our own script averages the atoms' charges, and gives any maximum of the density on a bond between two like atoms of a non-metal or metalloid to those atoms.", "Electrons between the atoms, as in an electride, count as an atom's unless the density has a maximum there."], "structure": {"cell": {"a": 3.094, "c": 13.443}, "sites": [["Mo", "2g", 0, 0, 0.3463], ["Mo", "2h", "1/3", "2/3", 0.1771], ["In", "1a", 0, 0, 0], ["Ga", "1d", "1/3", "2/3", 0.5], ["C", "2i", "2/3", "1/3", 0.2603]], "relaxed_in": "r²SCAN", "starting_structure": "a calculated one from the Open Quantum Materials Database"}, "values": {"mean_charges_e": {"Mo": 0.83, "In": -0.12, "Ga": -0.26, "C": -1.48}, "charges_of_unlike_sites_e": {"Mo1": 0.86, "Mo2": 0.81}, "mean_basin_volumes_Å3": {"Mo": 14.2, "In": 19.9, "Ga": 16.3, "C": 9.3}}, "ground_state": {"method": "r²SCAN", "program": "our DFT code", "energy_above_hull_meV_per_atom": 78, "magnetic_order": "none"}, "run_times": {"this_property": ["Our DFT code, r²SCAN single point with Bader charges (8 atoms, 1,024 k-points): 28 s on 4 vCPUs (AMD EPYC)."]}}